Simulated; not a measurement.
{"formula": "PaI4F", "space_group": "I4/m", "property": "effective masses", "method": {"name": "r²SCAN+rVV10 without spin–orbit coupling or phonons, as the bare bands' conductivity masses, averaged over each edge's carriers at 300 K", "program": "The DFT code and BoltzTraP2 26.3.1"}, "notes": ["A carrier's mass is the harmonic mean over directions.", "The distance to the next band is the least at one k-point, among the states within 0.1 eV of the edge.", "A density-of-states mass gives the effective density of states at 300 K, and can lie under the conductivity mass where a band isn't parabolic.", "Values are capped at 50 mₑ. A heavier mass is only rough, and the interpolation's noise can make it far too light.", "In reality an actinide's 5f bands are much changed by spin–orbit coupling and by correlation, which are left out, so the figures for any edge that is made of them are only a rough guide.", "Coordinates of k are in the reciprocal axes of the conventional cell.", "The remaining notes are on the crystal's structure and ground state.", "Few compounds of Pa have been made, so a missing competing phase is likelier than usual.", "Where empty 5f levels set the gap, that in r²SCAN+rVV10 can be far narrower than a hybrid functional's, and we haven't tested it against measurement.", "With spin–orbit coupling a gap in r²SCAN+rVV10 is usually too narrow, so it needn't be nearer the real one than the gap without."], "caution": "Some of these results are doubtful; see the notes after them.", "structure": {"cell": {"a": 10.304, "c": 4.5}, "sites": [["Pa", "2a", 0, 0, 0], ["I", "8h", 0.0743, 0.2705, 0], ["F", "2b", 0, 0, 0.5]], "relaxed_in": "r²SCAN+rVV10", "starting_structure": "a calculated one from the Alexandria database"}, "values": {"electron_mass_mₑ": "over 50", "electron_masses_by_direction_mₑ": {"in the ab plane": "over 50", "along c": 24}, "electron_density_of_states_mass_mₑ": 26, "effective_density_of_conduction_states_at_300_K_per_cm3": 3.4e+21, "conduction_bottom_at": "zone-boundary point k = (0.5, 0, 0.5)", "distance_to_the_next_conduction_band_eV": 0.11, "hole_mass_mₑ": 3.2, "hole_masses_by_direction_mₑ": {"in the ab plane": 2.5, "along c": 7.6}, "hole_density_of_states_mass_mₑ": 6.8, "effective_density_of_valence_states_at_300_K_per_cm3": 4.5e+20, "valence_top_at": "near k = (0.08, 0.64, 0.05)", "distance_to_the_next_valence_band_eV": 0.22}, "ground_state": {"method": "r²SCAN+rVV10", "program": "dft", "energy_above_hull_meV_per_atom": 27, "magnetic_order": "none"}, "notes_on_the_results": {"notes": ["Electrons, whose edge lies at the zone-boundary point k = (0.5, 0, 0.5): 1400 mₑ in the ab plane and 24.4 along c, with a harmonic mean of 71. Their density-of-states mass, with all bands and valleys, is 26.3 mₑ. At the edge's own wavevector, the next band lies 0.11 eV higher. Among the states within 0.1 eV of the edge, that vertical distance is no smaller."], "on_the_method": {"known_error": "We have no test on bands as narrow as its electrons' and holes', whose masses depend strongly on the functional, and whose real carriers often hop as small polarons."}}, "run_times": {"this_property": ["r²SCAN+rVV10 single point with band energies, 2 runs (6 atoms, 45 k-points): 6 s (bands at 1 k-point) and 15 s (bands at 50 k-points) on 4 vCPUs (Intel Xeon).", "r²SCAN+rVV10 single point with band energies, 4 runs (6 atoms, 45 k-points): from 8 s (bands at 185 k-points) to 19 s (bands at 320 k-points) on 16 vCPUs (Intel Xeon), summing to 50 s.", "BoltzTraP2, band interpolation and Boltzmann transport (6 atoms, 9 bands, 445 irreducible k-points): 10 s on 4 vCPUs (Intel Xeon).", "Together these used 15 vCPU-minutes."]}}